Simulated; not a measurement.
{"formula": "Ba2NdSbO6", "space_group": "R-3", "property": "refractive index and optical absorption", "method": {"name": "r²SCAN by independent particles, moved to HSE06's gap, without excitons, local fields, phonons or spin–orbit coupling", "program": "our DFT code"}, "notes": ["If p, d or f levels of Sb form a band edge, spin–orbit coupling mixes them, which can brighten a weak or forbidden transition, though not one that parity forbids. The 4f electrons of Nd are held in the core, so every transition from or to them is missing, and the real crystal can absorb light below these onsets.", "Coordinates of k are in the reciprocal axes of the conventional cell.", "The remaining notes are on the crystal's structure and ground state.", "Nd is calculated as trivalent, with its 4f electrons held in the core, so their moment and levels are left out. Its PAW file is pslibrary's, regenerated with an added f projector that was set by agreement with VASP.", "The gap in r²SCAN is usually too narrow, but the 4f levels that are left out, above all Pr's and Tb's, can really lie inside a wide gap, and make the real one narrower still.", "The ground state's values with spin–orbit coupling are our DFT code's without it, plus the changes that VASP finds in r²SCAN, since our DFT code can't add it with our PAW files that hold 4f electrons in the core."], "values": {"refractive_index_at_long_wavelengths": 1.94, "electronic_permittivity": 3.77, "refractive_index_at_589_nm": 1.97, "refractive_index_at_589_nm_by_polarisation": {"across c": 1.98, "along c": 1.96}, "birefringence_at_long_wavelengths": 0.014, "birefringence_at_589_nm": 0.014, "abbe_number": 43, "onset_of_direct_absorption_at_1_per_μm_eV": 6.27, "onset_above_band_gap_eV": 0.54, "onset_of_direct_absorption_at_10_per_μm_eV": 6.56, "direct_absorption_at_589_nm_per_μm": 0, "efficiency_of_an_ideal_solar_cell_0.5_μm_thick_by_direct_absorption_percent": 0.0}, "structure": {"cell": {"a": 6.087, "c": 14.798}, "sites": [["Ba", "6c", 0, 0, 0.251], ["Nd", "3a", 0, 0, 0], ["Sb", "3b", 0, 0, 0.5], ["O", "18f", 0.0273, 0.4727, 0.2443]], "relaxed_in": "r²SCAN", "starting_structure": "a calculated one from the Materials Project"}, "ground_state": {"method": "r²SCAN", "program": "our DFT code", "energy_above_hull_meV_per_atom": 0, "magnetic_order_without_4f_moments": "none"}, "notes_on_the_results": {"notes": ["Every transition is moved up by 0.99 eV, which makes the least direct gap 5.81 eV, as in HSE06. The band gap in HSE06 is 5.73 eV, and without phonons nothing is absorbed between the two.", "The transition across r²SCAN's least direct gap, at the zone-boundary point k = (0, 0.5, 1), is forbidden or nearly so: its Kane energy 2|p|²/m is under 0.01 eV. The first transition at that point whose mean Kane energy is 1 eV or more lies 0.66 eV higher.", "Direct absorption that is under 1 per μm, but can still matter in a thick piece, begins at the least direct gap of 5.81 eV.", "The polarisations' onsets lie close together: their spread, from where one reaches 1 per μm to where all do, is 0.03 eV.", "Up to 13 eV, the mean ε₂, smoothed, has peaks of 6.1 at 7.3 eV and 4.6 at 9.7 eV.", "The onsets share the error of HSE06's gap. In our tests on crystals other than halides to which it gave 4 to 6 eV, HSE06 missed 14 measured band gaps by 0.4 eV on average, nearly always too narrow, and 28 edges of absorption by as much, either way."], "on_the_method": {"known_error": "We have no test with 4f electrons held in the core, and in our tests on 54 other crystals with direct gaps over 1.2 eV, it missed the refractive index measured below the gap by 3% on average."}}, "run_times": {"this_property": ["Our DFT code, HSE06 single point with band energies (10 atoms, 3×3×3 k-mesh, bands at 3 k-points): 29 s on 16 vCPUs (AMD EPYC).", "Our DFT code, r²SCAN single point with independent-particle optics, 2 runs (10 atoms, 5×5×5 k-mesh): 13 s (1 k-point for the optics, 36 empty bands) and 5.2 min (49 empty bands) on 4 vCPUs (AMD EPYC).", "Together these used 29 vCPU-minutes."]}}